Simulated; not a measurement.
{"formula": "Cu2TiF8", "space_group": "C2/m", "property": "relaxed structure and formation energy", "method": {"name": "r²SCAN+U (U = 3 eV on Cu and 1.4 eV on Ti)", "program": "dft", "known_error": "On oxides, oxysalts and halides of mono- and divalent Cu in our tests, each left out of the fit of its elements' energies, it missed measured formation enthalpies by 0.02 eV per atom on average. Its competing phases and elements may have used any of our builds. Put on one zero, their energies agreed within 0.13 meV per atom in nine of ten, but about one magnetic run in fifty ended in another state."}, "notes": ["A learned potential took the relaxation's first steps, and DFT finished it. No distortion of lower symmetry was looked for, except any that an order of spins or orbitals brings, so the crystal may be unstable against one.", "The hull is built from a list of measured and predicted phases of these elements, in the same method. Most of those were relaxed by a learned potential and then loosely by DFT, which in a few left the potential's cell as it was.", "The energies of the metals with a U, and of O₂, F₂ and Cl₂, each have a shift that is fitted to measured formation enthalpies.", "In our tests on fluorides of Cr and Co, the method favoured the metal's higher valence by about 0.2 eV per metal atom, which bears on the energy above the hull.", "A label such as F1 counts that element's sites, in the structure's order.", "The formation energy is relative to Cu's fitted energy, Ti's fitted energy and F₂'s fitted energy.", "Our list of phases has no other structure of this formula, so none was compared.", "Its gap is called direct or indirect in the zone of the magnetic cell, which is twice as large as the crystal's primitive cell and folds its bands.", "In our tests on five chlorides and bromides, the gap in r²SCAN with a U was up to 1.5 eV too narrow. We have tested no fluoride, whose gap may be several eV too narrow.", "r²SCAN+U can choose the wrong magnetic order, or give one to a crystal that really has none."], "caution": "Some of these results are doubtful; see the notes after them.", "structure": {"cell": {"a": 8.743, "b": 6.707, "c": 4.447, "beta": 92.38}, "sites": [["Cu", "4i", 0.3816, 0, 0.7397], ["Ti", "2a", 0, 0, 0], ["F", "4i", 0.1656, 0, 0.7385], ["F", "4i", 0.4057, 0, 0.2523], ["F", "8j", 0.1037, 0.1979, 0.2227]], "relaxed_in": "r²SCAN+U (U = 3 eV on Cu and 1.4 eV on Ti)", "before_relaxation": {"source": "a calculated one from the Alexandria database", "space_group": "C2/m", "cell": {"a": 8.898, "b": 6.756, "c": 4.549, "beta": 91.47}, "sites": [["Cu", "4i", 0.3818, 0, 0.7458], ["Ti", "2a", 0, 0, 0], ["F", "4i", 0.1664, 0, 0.7417], ["F", "4i", 0.4067, 0, 0.2565], ["F", "8j", 0.1018, 0.1979, 0.2203]]}}, "values": {"formation_energy_eV_per_atom": -2.627, "energy_above_hull_meV_per_atom": 45, "band_gap_eV": 2.62, "gap_is_direct": false, "least_direct_gap_eV": 2.8, "density_g_per_cm3": 4.17, "volume_Å3_per_atom": 11.84, "magnetic_order": "antiferromagnetic", "kind_of_order_is_decided_in_this_method": false, "net_moment_μB_per_formula_unit": 0.0, "dimensions_of_bonding": 3, "is_polar": false, "nearest_neighbours_Å": {"Cu–F": 1.86, "Ti–F": 1.87}, "neighbours": {"Cu": "6 F at 1.86 to 2.28 Å [CuF₆ octahedron, uneven bonds, angles 83 to 98°]", "Ti": "6 F (4 at 1.87 and 2 at 1.89 Å) [TiF₆ octahedron]", "F1": "1 Cu at 1.89 Å and 1 Ti at 1.89 Å (Cu–F–Ti 142°)", "F2": "3 Cu (1 at 1.86, 1 at 2.19 and 1 at 2.28 Å)", "F3": "1 Ti at 1.87 Å and 1 Cu at 2.04 Å (Ti–F–Cu 141°)"}, "shortest_distances_of_other_pairs_Å": {"Cu–Cu": 3.03, "Cu–Ti": 3.58}, "lowest_mixture_of_other_formulas": [{"formula": "CuTiF6", "space_group": "P-1", "share_of_atoms": 0.727, "formation_energy_eV_per_atom": -2.969, "structure_is_from": "the Materials Project"}, {"formula": "CuF2", "space_group": "P2_1/c", "share_of_atoms": 0.273, "formation_energy_eV_per_atom": -1.878, "structure_is_from": "the Materials Project"}], "energy_above_that_mixture_meV_per_atom": 45}, "notes_on_the_results": {"notes": ["The lowest orders that were compared lie within 1 meV per magnetic atom of each other, so in this method the crystal would order only below about 10 K, if at all, unless other pairs of spins couple more strongly.", "Through its 6 F, Cu shares edges with 2 Cu, and corners with 2 Cu (Cu–F–Cu 169°) and 3 Ti. Through its 6 F, Ti shares corners with 6 Cu.", "The magnetic order is undecided, since the lowest states are too close to rank with confidence.", "The gap depends on the order: in r²SCAN+U and on the same k-points, another state, with a net moment of 2.0 μB per formula unit, has a gap that is 0.27 eV narrower.", "Occupations of the d shells' natural orbitals, out of 1 for each spin, with U = 3 eV on Cu and 1.4 eV on Ti: Cu, majority 1.00 × 2, 0.99 × 3 and minority 1.00 × 2, 0.99 × 2, 0.19; Ti, 0.26, 0.24, 0.16, 0.15 × 2 in both spins.", "The electrons with a U may settle in several states, and this is the lowest that a search found in this cell."]}, "run_times": {"relaxation_and_ground_state": ["The learned potential PET-MAD, first guess at the structure, which DFT may not use (11 atoms): 22 s on 4 vCPUs (AMD EPYC).", "r²SCAN+U single point, 13 runs: from 6 s (11 atoms, 64 k-points, light settings) to 28 s (22 atoms, 32 k-points, spin-polarised, light settings) on 4 vCPUs (AMD EPYC), summing to 4.2 min.", "r²SCAN+U single point, 7 runs (spin-polarised): from 9 s (22 atoms, 32 k-points, light settings) to 35 s (22 atoms, 162 k-points) on 16 vCPUs (AMD EPYC), summing to 1.8 min.", "r²SCAN+U search for the lowest filling of the orbitals, 2 runs (spin-polarised, light settings): 18 s (22 atoms, 12 k-points) and 21 s (11 atoms, 30 k-points) on 4 vCPUs (AMD EPYC).", "r²SCAN+U relaxation (11 atoms, 80 k-points, spin-polarised, 7 steps): 15 s on 16 vCPUs (AMD EPYC).", "r²SCAN+U single point with band energies, 2 runs (22 atoms, 162 k-points, spin-polarised): 34 s (bands at 53 k-points) and 51 s (bands at 156 k-points) on 16 vCPUs (AMD EPYC).", "Together these used 76 vCPU-minutes."]}}